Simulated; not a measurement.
{"formula": "Sr2Mn2SnO8", "space_group": "C2/m", "property": "infrared spectrum", "method": {"name": "r²SCAN+U (U = 1.7 eV on Mn), from the harmonic vibrations at Γ and the Born charges, with those charges from Berry phases, and with the electronic permittivity in HSE06", "program": "dft", "known_error": "In our tests of r²SCAN on 200 measured infrared and Raman lines of 41 crystals, half of the frequencies were within 1.6% and nine in ten within 7%, soft ones worst, but no intensity was compared with a measurement; none of those tests was on a magnet."}, "notes": ["In our tests HSE06's electronic permittivity was 5% below the measured one in MnO, and 7 to 25% below PBEsol+U's in four oxides.", "By symmetry, the optical modes are 10Ag + 8Bg, seen in Raman spectra alone; and 7Au + 11Bu, seen in infrared spectra alone.", "Only a few kinds of bond are examined in naming a mode's motion, so it may also stretch others.", "The lines are at their harmonic, transverse frequencies. Stability away from Γ wasn't calculated. Intensities are areas, averaged over directions and for a mole of the formula as it's written. A relative one has the largest as 100, and is null where symmetry forbids the line. Brackets give the direction of the field that is absorbed. Only the main shares of the kinetic energy are given.", "The values leave out spin–orbit coupling.", "The remaining notes are on the crystal's structure and ground state.", "In our tests on oxides, the gap in r²SCAN with a U missed measured ones by 0.5 eV on average, and was about as often too wide as too narrow.", "r²SCAN+U can choose the wrong magnetic order, or give one to a crystal that really has none."], "structure": {"cell": {"a": 11.716, "b": 5.927, "c": 5.321, "beta": 109.77}, "sites": [["Sr", "4i", 0.2775, 0, 0.3213], ["Mn", "4g", 0, 0.2605, 0], ["Sn", "2c", 0, 0, 0.5], ["O", "4i", 0.0936, 0, 0.9122], ["O", "4i", 0.405, 0, 0.0445], ["O", "8j", 0.0973, 0.2323, 0.368]], "relaxed_in": "r²SCAN+U (U = 1.7 eV on Mn)", "starting_structure": "a calculated one from the Open Quantum Materials Database"}, "values": {"infrared_active_lines": 18, "strongest_line_cm-1": 334, "its_intensity_km_per_mol": 2615, "total_intensity_km_per_mol": 9925, "highest_polar_longitudinal_frequency_cm-1": 695, "lines": [{"frequency_cm-1": 139, "symmetry": "Au (∥ b)", "relative_intensity": 5, "raman_active": false, "kinetic_energy": "Sr 62%, Mn 21%"}, {"frequency_cm-1": 145, "symmetry": "Bg", "relative_intensity": null, "raman_active": true, "kinetic_energy": "Sr 84%"}, {"frequency_cm-1": 148, "symmetry": "Bu (⊥ b)", "relative_intensity": 0, "raman_active": false, "kinetic_energy": "Sr 44%, Sn 30%"}, {"frequency_cm-1": 151, "symmetry": "Ag", "relative_intensity": null, "raman_active": true, "kinetic_energy": "Sr 98%"}, {"frequency_cm-1": 164, "symmetry": "Ag", "relative_intensity": null, "raman_active": true, "kinetic_energy": "Sr 98%"}, {"frequency_cm-1": 166, "symmetry": "Bu (⊥ b)", "relative_intensity": 4, "raman_active": false, "kinetic_energy": "Sn 42%, Mn 21%, Sr 20%"}, {"frequency_cm-1": 197, "symmetry": "Bu (⊥ b)", "relative_intensity": 15, "raman_active": false, "kinetic_energy": "Sr 62%, O 19%, Sn 16%"}, {"frequency_cm-1": 206, "symmetry": "Au (∥ b)", "relative_intensity": 0, "raman_active": false, "kinetic_energy": "Sn 61%, Mn 27%"}, {"frequency_cm-1": 217, "symmetry": "Bg", "relative_intensity": null, "raman_active": true, "kinetic_energy": "O 48%, Mn 46%"}, {"frequency_cm-1": 264, "symmetry": "Ag", "relative_intensity": null, "raman_active": true, "kinetic_energy": "O 99%"}, {"frequency_cm-1": 267, "symmetry": "Bg", "relative_intensity": null, "raman_active": true, "kinetic_energy": "O 52%, Mn 45%"}, {"frequency_cm-1": 287, "symmetry": "Bu (⊥ b)", "relative_intensity": 20, "raman_active": false, "kinetic_energy": "O 46%, Sn 40%"}, {"frequency_cm-1": 300, "symmetry": "Au (∥ b)", "relative_intensity": 32, "raman_active": false, "kinetic_energy": "O 93%", "motion": "stretches Mn–O"}, {"frequency_cm-1": 313, "symmetry": "Bg", "relative_intensity": null, "raman_active": true, "kinetic_energy": "Mn 55%, O 40%"}, {"frequency_cm-1": 334, "symmetry": "Au (∥ b)", "relative_intensity": 100, "raman_active": false, "kinetic_energy": "O 75%, Mn 21%", "motion": "stretches Mn–O"}, {"frequency_cm-1": 364, "symmetry": "Bu (⊥ b)", "relative_intensity": 3, "raman_active": false, "kinetic_energy": "O 93%"}, {"frequency_cm-1": 364, "symmetry": "Bg", "relative_intensity": null, "raman_active": true, "kinetic_energy": "O 94%"}, {"frequency_cm-1": 378, "symmetry": "Bu (⊥ b)", "relative_intensity": 11, "raman_active": false, "kinetic_energy": "O 65%, Mn 18%"}, {"frequency_cm-1": 378, "symmetry": "Ag", "relative_intensity": null, "raman_active": true, "kinetic_energy": "O 79%, Mn 20%"}, {"frequency_cm-1": 392, "symmetry": "Bu (⊥ b)", "relative_intensity": 21, "raman_active": false, "kinetic_energy": "O 73%, Mn 25%", "motion": "stretches Mn–O"}, {"frequency_cm-1": 405, "symmetry": "Ag", "relative_intensity": null, "raman_active": true, "kinetic_energy": "O 54%, Mn 46%", "motion": "stretches Mn–O"}, {"frequency_cm-1": 416, "symmetry": "Bg", "relative_intensity": null, "raman_active": true, "kinetic_energy": "O 76%, Mn 24%", "motion": "stretches Mn–O"}, {"frequency_cm-1": 426, "symmetry": "Ag", "relative_intensity": null, "raman_active": true, "kinetic_energy": "O 85%"}, {"frequency_cm-1": 471, "symmetry": "Bg", "relative_intensity": null, "raman_active": true, "kinetic_energy": "O 92%", "motion": "stretches Mn–O"}, {"frequency_cm-1": 475, "symmetry": "Au (∥ b)", "relative_intensity": 17, "raman_active": false, "kinetic_energy": "O 95%", "motion": "stretches Mn–O"}, {"frequency_cm-1": 503, "symmetry": "Bu (⊥ b)", "relative_intensity": 79, "raman_active": false, "kinetic_energy": "O 77%, Mn 22%", "motion": "stretches Mn–O"}, {"frequency_cm-1": 530, "symmetry": "Ag", "relative_intensity": null, "raman_active": true, "kinetic_energy": "O 88%"}, {"frequency_cm-1": 541, "symmetry": "Bu (⊥ b)", "relative_intensity": 20, "raman_active": false, "kinetic_energy": "O 82%"}, {"frequency_cm-1": 543, "symmetry": "Au (∥ b)", "relative_intensity": 9, "raman_active": false, "kinetic_energy": "O 93%"}, {"frequency_cm-1": 547, "symmetry": "Bg", "relative_intensity": null, "raman_active": true, "kinetic_energy": "O 90%"}, {"frequency_cm-1": 557, "symmetry": "Ag", "relative_intensity": null, "raman_active": true, "kinetic_energy": "O 96%", "motion": "stretches Mn–O"}, {"frequency_cm-1": 579, "symmetry": "Au (∥ b)", "relative_intensity": 9, "raman_active": false, "kinetic_energy": "O 95%", "motion": "stretches Mn–O"}, {"frequency_cm-1": 603, "symmetry": "Bu (⊥ b)", "relative_intensity": 27, "raman_active": false, "kinetic_energy": "O 70%, Mn 29%", "motion": "stretches Mn–O"}, {"frequency_cm-1": 634, "symmetry": "Ag", "relative_intensity": null, "raman_active": true, "kinetic_energy": "O 100%"}, {"frequency_cm-1": 635, "symmetry": "Bu (⊥ b)", "relative_intensity": 6, "raman_active": false, "kinetic_energy": "O 95%"}, {"frequency_cm-1": 662, "symmetry": "Ag", "relative_intensity": null, "raman_active": true, "kinetic_energy": "O 96%", "motion": "stretches Mn–O"}]}, "ground_state": {"method": "r²SCAN+U", "program": "dft", "energy_above_hull_meV_per_atom": 53, "magnetic_order": "antiferromagnetic"}, "notes_on_the_results": {"notes": ["The Born charges, as means over directions and each element's atoms, are 2.65 for Sr, 3.69 for Mn, 3.90 for Sn and −2.07 for O. A line's dipole needn't follow from the mean Born charges, since their principal values run from 2.12 to 3.58 for Sr, from 1.63 to 5.64 for Mn, from 1.79 to 6.07 for Sn and from −3.23 to −0.71 for O."]}, "run_times": {"this_property": ["r²SCAN+U finite-difference Γ-point phonons with their ground state (26 atoms, 64 k-points, spin-polarised): 16 min on 16 vCPUs (Intel Xeon).", "r²SCAN+U single point with Berry-phase polarisation, 24 runs (26 atoms, 75 k-points, spin-polarised): 15 to 94 s each on 16 vCPUs, summing to 19 min.", "HSE06 single point (26 atoms, 15 k-points, spin-polarised): 15 s on 16 vCPUs (AMD EPYC).", "HSE06 DFPT permittivity and Born charges with their ground state (26 atoms, 15 k-points, further k-points of its own for the field's response, spin-polarised): 3.4 min on 32 vCPUs (AMD EPYC).", "Together these used 11 vCPU-hours."]}}